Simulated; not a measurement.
{"formula": "LaPt4Si", "space_group": "Cmcm", "property": "orbital make-up of the electronic states", "method": {"name": "r²SCAN, with Löwdin's projections of the states", "program": "our DFT code", "known_error": "In our tests on 61 crystals, our DFT code and VASP agreed within 0.05 eV on a centre and 1 point on a share nine times in ten, but another choice of orbitals often changes a share by 10 to 60% of itself, and typically moves a centre by 0.1 eV, or by 0.3 for an early metal's d and 0.7 for a metal's p."}, "notes": ["Our DFT code projects the states on free atoms' orbitals, made orthogonal by Löwdin's method, and our own script averages over energy, so counts and shares are approximate.", "A shell's centre is the mean energy of the middle 80% of its filled states, over all its element's atoms, and its marks are the means around their 10% and 90% points. Its count includes its share of the bonds, so a formally empty shell has one too.", "Energies are from the Fermi level, and states are counted down to −12 eV, or −17 for La 5d and Si 3p. A shell may have gaps between its marks, so its centre is a mean and needn't be a level. Weight in a distant band can pull a mark far out, and the centre too.", "Densities of states are of both spins, and are converged to about 5%, except beside narrow peaks and in dips. Those at the Fermi level are averaged over about 0.1 eV, so beside a steep edge they take in its tail.", "The rest of the states lies in shells that aren't named, such as most elements' outer s, or in no orbital, as between the atoms. Most metals' empty p shells aren't projected on, so their neighbours' counts and shares take in part of that weight.", "The d shell of La is wide enough to take in part of the neighbours' states, so its weight in the filled states and at the Fermi level can be too high.", "The f shell of La is empty in the free atom, so its count is mixed in from other states, and its weight in the filled states and at the Fermi level depends much on the projection.", "These states are calculated without spin–orbit coupling, which would split Pt 5d."], "caution": "The crystal's structure or ground state is in some doubt; see the notes after the results.", "structure": {"cell": {"a": 4.01, "b": 15.565, "c": 6.789}, "sites": [["La", "4c", 0, 0.3981, 0.25], ["Pt", "4a", 0, 0, 0], ["Pt", "4c", 0, 0.5852, 0.25], ["Pt", "8f", 0, 0.1858, 0.0475], ["Si", "4c", 0, 0.7359, 0.25]], "relaxed_in": "r²SCAN", "starting_structure": "a calculated one from the Alexandria database"}, "values": {"filled_shells": {"La 5d": {"electrons_per_atom": 2.2, "centre_eV": -3.53, "lower_mark_eV": -6.7, "upper_mark_eV": -0.8}, "La 4f": {"electrons_per_atom": 0.2, "centre_eV": -2.69, "lower_mark_eV": -5.1, "upper_mark_eV": -0.7}, "Pt 5d": {"electrons_per_atom": 9.0, "centre_eV": -3.66, "lower_mark_eV": -6.0, "upper_mark_eV": -1.6}, "Si 3p": {"electrons_per_atom": 2.7, "centre_eV": -5.42, "lower_mark_eV": -7.8, "upper_mark_eV": -1.1}}, "states_at_the_fermi_level_per_eV_per_atom": 0.33, "mean_states_per_eV_per_atom_in_ranges_from_the_fermi_level": {"−1.5 to 0 eV": 0.47, "−0.3 to 0 eV": 0.3, "0 to 0.3 eV": 0.4, "0 to 1.5 eV": 0.44}, "shares_at_the_fermi_level_percent": {"Pt 5d": 44, "Si 3p": 17, "La 5d": 16, "La 4f": 2, "the rest": 21}, "states_at_the_fermi_level_per_eV_per_atom_of_its_element": {"La 5d": 0.32, "La 4f": 0.046, "Pt 5d": 0.22, "Si 3p": 0.33}}, "ground_state": {"method": "r²SCAN", "program": "our DFT code", "energy_above_hull_meV_per_atom": 121, "magnetic_order": "none"}, "notes_on_the_results": {"notes": ["Within 1.5 eV of the Fermi level the density of states, per eV and atom and averaged over about 0.1 eV, is highest (0.88) at the lower end of that range. Within 1.5 eV of the Fermi level it is lowest (0.29) at −0.20 eV.", "The remaining notes are on the crystal's structure and ground state.", "Another structure of this formula, one built by analogy with a form of LaNi₄Si, in space group Cmmm, lies 36 meV per atom below the crystal."]}, "run_times": {"this_property": ["Our DFT code, r²SCAN single point with density of states (12 atoms, 486 k-points, 2,890-point k-mesh for the density of states): 4.0 min on 16 vCPUs (Intel Xeon)."]}}